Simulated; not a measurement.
{"formula": "Ca7Tl3N2", "space_group": "Cmmm", "property": "plasma frequency and Fermi velocity", "method": {"name": "r²SCAN", "program": "The DFT code and BoltzTraP2 26.3.1", "known_error": "In our tests on 28 metals, its plasma frequencies missed the measured ones by 13% in the median and were mostly too high, most of all in the magnets Fe and FeSn, at 1.7 and 2.6 times the measured."}, "notes": ["BoltzTraP2 interpolated the bands from 330 irreducible k-points. The sums over the Fermi surface are at 300 K, without spin–orbit coupling. The plasma frequency is Drude's, unscreened. All electrons are taken to have one mean free path λ, which isn't calculated. Correlations that make electrons heavier are left out."], "values": {"plasma_frequency_eV": 3.18, "rms_fermi_velocity_1e5_m_per_s": 4.83, "resistivity_times_mean_free_path_1e-16_ohm_m2": 24.4, "lowest_plasma_frequency_eV": 1.84, "highest_plasma_frequency_eV": 4.41, "resistivity_times_mean_free_path_along_best_axis_1e-16_ohm_m2": 14.3, "resistivity_times_mean_free_path_along_worst_axis_1e-16_ohm_m2": 56.7}, "structure": {"cell": {"a": 4.92, "b": 24.784, "c": 4.82}, "sites": [["Ca", "2a", 0, 0, 0], ["Ca", "4i", 0, 0.1965, 0], ["Ca", "4i", 0, 0.3998, 0], ["Ca", "4j", 0, 0.0987, 0.5], ["Tl", "2c", 0.5, 0, 0.5], ["Tl", "4j", 0, 0.2936, 0.5], ["N", "4i", 0, 0.1028, 0]], "relaxed_in": "r²SCAN", "starting_structure": "a measured one from the Crystallography Open Database"}, "ground_state": {"method": "r²SCAN", "program": "dft", "energy_above_hull_meV_per_atom": 7, "magnetic_order": "none"}, "notes_on_the_results": {"notes": ["The plasma frequency is 4.41 eV along c, 2.75 along a and 1.84 along b, with a root mean square of 3.18. On their own k-mesh, these sums have 0.41 states per eV and atom at the Fermi level.", "The resistivity times λ is 14.3 × 10⁻¹⁶ Ω m² along c, 28.6 along a and 56.7 along b, with a harmonic mean of 24.4."]}, "run_times": {"this_property": ["r²SCAN single point with band energies, 5 runs (12 atoms, 144 k-points): from 11 s (bands at 60 k-points) to 33 s (bands at 330 k-points) on 16 vCPUs (AMD EPYC), summing to 2.0 min.", "BoltzTraP2, band interpolation and Boltzmann transport, 3 runs (12 atoms, 6 bands): from 4 s (60 irreducible k-points) to 6 s (330 irreducible k-points) on 4 vCPUs (AMD EPYC), summing to 15 s.", "Together these used 32 vCPU-minutes."]}}